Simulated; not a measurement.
{"formula": "LiAlSi", "space_group": "F-43m", "property": "band gap under pressure", "method": {"name": "r²SCAN, from cells of slightly less and more volume with the shape and atoms relaxed, at 0 K", "program": "dft", "known_error": "In our tests of r²SCAN on nine mostly stiff crystals without moments, the gap's dE/d ln V was on average 1.0 eV from the measured one and its dE/dP 7 meV per GPa, though a soft crystal's error per GPa can be many times that."}, "caution": "Some of these results are doubtful; see the notes after them.", "structure": {"cell": {"a": 5.918}, "sites": [["Li", "4a", 0, 0, 0], ["Al", "4b", 0.5, 0.5, 0.5], ["Si", "4c", 0.25, 0.25, 0.25]], "relaxed_in": "r²SCAN", "starting_structure": "a measured one from the Crystallography Open Database"}, "values": {"gap_slope_with_pressure_meV_per_GPa": -23.6, "gap_slope_with_log_volume_eV": 1.59, "least_direct_gap_slope_with_log_volume_eV": -0.01, "hydrostatic_bulk_modulus_GPa": 67.3}, "ground_state": {"method": "r²SCAN", "program": "dft", "energy_above_hull_meV_per_atom": 0, "band_gap_eV": 0.31, "magnetic_order": "none"}, "notes_on_the_results": {"notes": ["With 1% less and more volume (steps of 0.01 in ln V), and the shape and atoms relaxed, the pressure changes by +0.69 and −0.66 GPa, which is a bulk modulus of 67.3 GPa.", "The r²SCAN gap changes by −16 meV when squeezed and by +16 meV when stretched, so dE/d ln V is 1.59 eV and dE/dP is −23.6 meV per GPa.", "The least direct gap changes by 0 meV when squeezed and by 0 meV when stretched, so its dE/d ln V is −0.01 eV and its dE/dP is 0.2 meV per GPa.", "A slope of under 1 eV in the volume is within the method's error, so even its sign is unsure.", "The remaining notes are on the crystal's structure and ground state.", "In r²SCAN, a gap as narrow as this crystal's is often half the real one, or less."]}, "run_times": {"this_property": ["r²SCAN relaxation in a fixed cell, 3 runs (3 atoms, 9×9×9 k-mesh, 1 step): 6 s each on 4 vCPUs (AMD EPYC), summing to 18 s.", "r²SCAN single point with band energies, 3 runs (3 atoms, 432 k-points, bands at 33 k-points): 4 to 6 s each on 4 vCPUs (AMD EPYC), summing to 16 s.", "Together these used 2.3 vCPU-minutes."]}}